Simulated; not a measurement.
{"formula": "CeOAt", "space_group": "P4/nmm", "property": "effective masses", "method": {"name": "r²SCAN+rVV10 without spin–orbit coupling or phonons, as the bare bands' conductivity masses, averaged over each edge's carriers at 300 K", "program": "The DFT code and BoltzTraP2 26.3.1"}, "notes": ["A carrier's mass is the harmonic mean over directions.", "The distance to the next band is the least at one k-point, among the states within 0.1 eV of the edge.", "The masses are averaged over magnetic domains.", "Spin–orbit coupling on its heavy atoms can change the masses markedly.", "The moments are held in their order, which a real crystal may have lost at 300 K. Another order, even of nearly the same energy, can halve or double a heavy mass.", "Values are capped at 50 mₑ. A heavier mass is only rough, and the interpolation's noise can make it far too light.", "The remaining notes are on the crystal's structure and ground state.", "Nearly all the compounds of At from which the hull is built are copies of like elements' compounds, so a missing competing phase is likelier than usual.", "r²SCAN leaves the 4f electron of trivalent Ce at the Fermi level, which can make an insulator a metal. A partly filled 4f shell has several states in r²SCAN, and a calculation can end in one that is up to 0.1 eV per atom above the lowest. Spin–orbit coupling, left out unless a result names it, is strong in At. In our r²SCAN tests it raised four astatides' formation energies by 0.2 eV per At atom, lowered KAtF₄'s by as much, and narrowed the astatides' gaps by up to 0.9 eV.", "Beside the open 4f shell of trivalent Ce, Eu or Yb, the gap in r²SCAN+rVV10 usually opens at the 4f levels, and was 4 to 8 times too narrow in our tests on five oxides.", "r²SCAN+rVV10 can choose the wrong magnetic order, or give one to a crystal that really has none."], "caution": "Some of these results are doubtful; see the notes after them.", "structure": {"origin_choice": 2, "cell": {"a": 4.14, "c": 9.46}, "sites": [["Ce", "2c", 0.25, 0.25, 0.1217], ["O", "2a", 0.75, 0.25, 0], ["At", "2c", 0.25, 0.25, 0.6692]], "relaxed_in": "r²SCAN+rVV10", "starting_structure": "a guess, made by putting other elements into another crystal's structure, with its cell estimated from like compounds, by learned potentials and a fit to DFT's volumes"}, "values": {"electron_mass_mₑ": 4.8, "electron_masses_by_direction_mₑ": {"in the ab plane": 3.2, "along c": "over 50"}, "electron_density_of_states_mass_mₑ": 4.9, "effective_density_of_conduction_states_at_300_K_per_cm3": 2.7e+20, "distance_to_the_next_conduction_band_of_its_spin_eV": 0.0, "hole_mass_mₑ": "over 50", "hole_masses_by_direction_mₑ": {"in the ab plane": "over 50", "along c": "over 50"}, "hole_density_of_states_mass_mₑ": 41, "effective_density_of_valence_states_at_300_K_per_cm3": 6.6e+21, "distance_to_the_next_valence_band_of_its_spin_eV": 0.0}, "ground_state": {"method": "r²SCAN+rVV10", "program": "dft", "energy_above_hull_meV_per_atom": 0, "magnetic_order": "antiferromagnetic", "kind_of_order_is_decided_in_this_method": false}, "notes_on_the_results": {"notes": ["Electrons: 3.25 mₑ in the ab plane and 110 along c, with a harmonic mean of 4.81. Their density-of-states mass, with all bands and valleys, is 4.85 mₑ. At the edge's own wavevector, the next band of its spin lies 0.07 eV higher. Among the states within 0.1 eV of the edge, that vertical distance falls to zero.", "Holes: 120 mₑ in the ab plane and 1800 along c, with a harmonic mean of 170. Their density-of-states mass, with all bands and valleys, is 41.2 mₑ. At the edge's own wavevector, the next band of its spin lies 0.05 eV lower. Among the states within 0.1 eV of the edge, that vertical distance falls to zero.", "The gap of these bands, 0.78 eV, is well under HSE06's, 3.58, so their edges may be other states than the real ones, or have other shapes.", "The conduction band may be cerium's 4f, which r²SCAN misplaces.", "The magnetic cell is twice as large as the crystal's primitive cell. That folds the bands, so the next band can be the same one, brought from another wavevector.", "The remaining notes are on the crystal's structure and ground state.", "Two compounds that might be among its lowest competing phases, Ce₂At₅ (structure by analogy, space group P2_1/m, with 14 atoms in its primitive cell) and Ce₁₆O₂₇ (from the Materials Project, space group P1, with 86 atoms in its primitive cell), went uncalculated, so the energy above the hull may be too low.", "The magnetic order is undecided, since the states that were compared may fill their orbitals differently.", "In its magnetic order, a distortion strains the crystal by up to 0.2% and shifts atoms by up to 0.02 Å, which is averaged out in the structure that is given."], "on_the_method": {"known_error": "We have no test on magnets or on bands as narrow as its electrons' and holes', whose masses depend strongly on the functional, and whose real carriers often hop as small polarons."}}, "run_times": {"this_property": ["r²SCAN+rVV10 single point with band energies, 6 runs (12 atoms, 120 k-points, spin-polarised): from 3.2 min (bands at 169 k-points) to 9.8 min (bands at 320 k-points) on 16 vCPUs, summing to 37 min.", "BoltzTraP2, band interpolation and Boltzmann transport (12 atoms, 16 bands, 242 irreducible k-points): 7 s on 4 vCPUs (AMD EPYC).", "Together these used 10 vCPU-hours."]}}